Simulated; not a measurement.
{"step": "CCHCH2CCCH2CHC* + O* → CCHCH2CCCHCHC* + OH*", "face": "Rh(211)", "about": "Part of a network of reactions for the thermal atomic layer deposition of Rh on itself. The slab was cut from the crystal at rev-vdW-DF2's lattice (a = 3.811 Å), and is 8.4 Å thick, with its lowest 50% of atoms held. It has (111) terraces three atoms wide, between (100) steps. In rev-vdW-DF2's tests of this slab with Cl, CO and an adatom, a finer k-mesh than the energies' moved an energy of adsorption by up to 0.02 eV (1.3%), a wider cell (where the site was the same) by 0.006 eV (0.4%), and more held layers by 0.03 eV (1.7%), where the percentages are of those energies' mean size. The clean slab has no moment in rev-vdW-DF2, but r²SCAN+rVV10 has a magnetic state that is 2 meV an atom lower, which isn't used.", "method": "Plane-wave PAW DFT in our DFT code. rev-vdW-DF2 made the structures and vibrations, from starts that learned potentials proposed, and r²SCAN+rVV10, optB88-vdW and RPBE are single points on those structures. optB88-vdW is close kin to rev-vdW-DF2, so their agreement shows little, and RPBE has no dispersion, so it binds large fragments too weakly. A star marks what is adsorbed. Each fragment is alone in its cell on a clean face, where a film that grows is crowded and rough. Energies are electronic, with no zero-point energy unless they say so. The slab is Rh72, with its lowest 36 atoms held, in a cell of 1.07 nm² by 25 Å, with a dipole correction. Its k-mesh is 2×2 shifted for structures and 3×3 for energies, which are extrapolated from a Gaussian smearing of 0.2 eV. Each energy had a search for lower electronic states. rev-vdW-DF2's also tested for a magnet, and the other methods have spin only where it found one. Wavenumbers are with the slab held still, so by the reduced mass the stretch of a bond to one of its atoms is too low, by up to about half where that atom is much the lighter. Reactants and products are each at their lowest found, and apart, from runs that aren't among those timed here. Atoms count as bonded within 1.22 times the sum of their covalent radii plus 0.1 Å, and hollows of different stacking aren't told apart.", "search": "The learned potential PET-MAD began 18 scans and 40 guesses with the bonds half made, and refined the lowest, which it also tried at 24 other places. Another learned potential climbed from 32 copies of the lowest tops. DFT tried 4 of the lowest paths, and a lower one may exist. Moves between sites and conformers are taken to be faster than the step. One calculator jumped between all these structures, which is the likely cause of any warning on its trajectory's energy.", "known_errors": ["Against 15 barriers of small molecules on Ru, Rh, Ir and NiAl, derived from measurements (three are those of functionals that match molecular beams, one of them RPBE), the mean absolute error was 0.41 eV (46% of the mean size) in rev-vdW-DF2, 0.50 (55%) in r²SCAN+rVV10, 0.35 (39%) in optB88-vdW and 0.16 (18%) in RPBE. On average rev-vdW-DF2 put the 7 from the gas 0.56 eV (77%) too low, the 5 splittings on the surface 0.29 eV (31%) too low and the 3 recombinations 0.28 eV (22%) too high. In rev-vdW-DF2, 29 differences between them of over 0.2 eV (0.87 on average) were 58% off, and 86% had the right sign. So rev-vdW-DF2 missed our pass mark (0.2 eV and 25%, with differences under 50% off and 85% right in sign). RPBE met it. Trends between faces are barely tested. No measured case had a halogen, a precursor or a large ligand, or was on Mo or a silicide.", "A random 162 steps were searched again on PET-MAD alone, about three times as hard and from another seed. In rev-vdW-DF2 its top was over 0.1 eV lower (about 14% of a typical barrier) in 24, and that much higher in 11. Only 10 of the lower ones were converged saddles that lead to the products, and those were at most 0.5 eV lower.", "As a test of the program alone, VASP made r²SCAN+rVV10 single points on the same structures for 1099 steps of smaller fragments without spin. Its barriers differed from our DFT code's by a mean 0.004 eV (0.6% of their mean size), and by at most 0.03."], "outcome": "The top is a saddle that was converged on DFT's forces, with a negative curvature along its mode. DFT relaxations from its two sides gave the structures before and after it. Those could stop at 0.05 eV/Å, so either may be a shelf and no true minimum.", "top_above_the_reactants_eV": {"rev-vdW-DF2": 0.94, "r²SCAN+rVV10": 0.96, "optB88-vdW": 0.94, "RPBE": 1.03, "range": "0.09 eV, 9% of their mean size (0.02 eV without RPBE)"}, "reaction_energy_eV": {"rev-vdW-DF2": -0.63, "r²SCAN+rVV10": -0.75, "optB88-vdW": -0.61, "RPBE": -0.66, "range": "0.14 eV, 21% of their mean size (0.14 eV without RPBE)", "signs": "agree"}, "rates": {"about": "By transition-state theory, at kT/h over the highest in free energy of the top and the two sides, with no tunnelling, diffusion or count of equivalent paths. Where two fragments meet, a constant is per site, and is to be multiplied by both coverages. The adsorbate's atoms vibrate harmonically on a rigid slab, with imaginary modes and those under 50 cm⁻¹ raised to that, which understates the entropy of what is loosely bound.", "°C": [200, 300, 400], "forward": {"rev-vdW-DF2_zero_point_change_to_the_top_eV": -0.12, "rev-vdW-DF2_prefactor_over_the_top_at_300_°C_per_s": "5.8e+12", "log10_rate_constant_per_s": {"rev-vdW-DF2": [4.1, 5.6, 6.7], "r²SCAN+rVV10": [3.8, 5.4, 6.5], "optB88-vdW": [4.0, 5.6, 6.7], "RPBE": [3.0, 4.8, 6.0], "range": [1.1, 0.8, 0.7], "range_without_RPBE": [0.3, 0.2, 0.2]}}, "backward": {"rev-vdW-DF2_zero_point_change_to_the_top_eV": -0.13, "rev-vdW-DF2_prefactor_over_the_top_at_300_°C_per_s": "3.6e+12", "log10_rate_constant_per_s": {"rev-vdW-DF2": [-2.7, 0.0, 1.9], "r²SCAN+rVV10": [-4.3, -1.4, 0.7], "optB88-vdW": [-2.5, 0.1, 2.0], "RPBE": [-4.1, -1.1, 0.9], "range": [1.8, 1.5, 1.3], "range_without_RPBE": [1.8, 1.5, 1.3]}}}, "in_rev-vdW-DF2": {"apart": {"CCHCH2CCCH2CHC*": "C to 3 Rh; C to 1 Rh (×2); C to 2 Rh (×2); C to 4 Rh", "O*": "O to 2 Rh", "CCHCH2CCCHCHC*": "C to 3 Rh (×2); C to 1 Rh (×3); C to 2 Rh (×2)", "OH*": "O to 2 Rh"}, "along_the_path": {"before": {"eV_against_the_top_on_the_structures_mesh": -0.59, "parting_C4–H5_Å": 1.11, "forming_H5–O15_Å": 2.29, "bonded": "C to 4 Rh; C to 1 Rh (×2); C to 2 Rh (×2); C to 3 Rh; O to 2 Rh"}, "top": {"eV_against_the_top_on_the_structures_mesh": 0.0, "parting_C4–H5_Å": 1.36, "forming_H5–O15_Å": 1.27, "bonded": "C to 4 Rh; C to 1 Rh (×2); C to 2 Rh (×2); C to 3 Rh; O to 2 Rh"}, "after": {"eV_against_the_top_on_the_structures_mesh": -0.68, "parting_C4–H5_Å": 2.69, "forming_H5–O15_Å": 0.98, "bonded": "C to 4 Rh; C to 1 Rh (×3); C to 2 Rh (×2); C to 3 Rh; O to 2 Rh"}}, "at_the_top": {"bonds_to_the_slab_Å": {"C1–Rh(s)": [2.07, 2.11, 2.16, 2.22], "C2–Rh(s)": [2.4], "C7–Rh(s)": [1.96, 2.35], "C8–Rh(s)": [2.07, 2.14], "C12–Rh(s)": [2.26], "C14–Rh(s)": [1.96, 1.99, 2.05], "O15–Rh(s)": [1.99, 1.99]}, "own_bonds_Å": {"C1–C2": 1.46, "C2–C4": 1.49, "C4–H5": 1.36, "C4–C7": 1.46, "C7–C8": 1.4, "C8–C9": 1.51, "C9–C12": 1.53, "C12–C14": 1.46}, "bader_charge_e": -1.52, "bader_charges_e": {"C1": -0.38, "C2": -0.07, "C4": -0.1, "C7": -0.17, "C8": -0.18, "C9": 0.05, "C12": -0.09, "C14": -0.33, "O15": -0.84}, "work_function_eV": {"clean": 5.15, "with_it": 4.65}, "d_band_centre_of_the_bonded_atoms_when_clean_eV": -1.78, "largest_move_of_a_slab_atom_Å": 0.26, "wavenumbers_cm-1": "1371i 175 198 219 234 287 306 336 337 358 370 381 409 415 453 485 509 566 622 638 706 776 808 850 870 895 939 975 1047 1075 1091 1113 1169 1193 1231 1257 1280 1298 1383 1399 2864 2933 2962 2971 2984", "structure_Å": "C1 0.00 0.00 0.15; C2 0.32 1.01 1.15; H3 1.04 0.72 1.93; C4 -0.75 1.94 1.61; H5 -1.87 1.19 1.74; H6 -0.58 2.37 2.61; C7 -1.35 2.92 0.70; C8 -2.54 3.66 0.74; C9 -3.62 3.69 1.80; H10 -3.25 4.33 2.63; H11 -3.82 2.69 2.22; C12 -4.86 4.36 1.21; H13 -5.62 4.71 1.92; C14 -4.39 5.34 0.24; O15 -2.88 0.46 1.49; Rh(s) -0.68 1.10 -1.47; Rh(s) 1.41 -0.53 -1.33; Rh(s) 0.02 -2.22 0.04; Rh(s) -2.06 -0.64 0.04; Rh(s) 1.74 1.98 -0.52; Rh(s) -2.73 2.78 -1.20; Rh(s) -0.25 3.74 -0.71; Rh(s) -2.47 5.35 -0.46; Rh(s) -6.17 2.90 0.09; Rh(s) -4.91 4.53 -1.50; Rh(s) -4.57 7.10 -0.62; Rh(s) -4.21 1.00 0.12"}}, "run_times": ["a search for a fragment's poses with the learned potential PET-MAD (86 atoms): 688 s on 16 vCPUs (AMD EPYC).", "a search for a step's saddles with the learned potential PET-MAD (87 atoms): 855 s on 16 vCPUs (Intel Xeon).", "rev-vdW-DF2 search for a saddle and its ends in our DFT code, with the learned potential PET-MAD choosing the steps, 2 runs (87 atoms): 419 to 824 s each on 16 vCPUs (AMD EPYC).", "rev-vdW-DF2 relaxation of a slab in our DFT code (72 atoms): 34 s on 16 vCPUs (AMD EPYC).", "rev-vdW-DF2 single point on a slab in our DFT code, with a search for lower electronic states, 3 runs (72 to 87 atoms): 25 to 842 s each on 16 vCPUs (AMD EPYC, Intel Xeon).", "r²SCAN+rVV10 single point on a slab in our DFT code, with a search for lower electronic states, 2 runs (72 to 87 atoms): 122 to 389 s each on 16 vCPUs (AMD EPYC).", "optB88-vdW single point on a slab in our DFT code, with a search for lower electronic states, 2 runs (72 to 87 atoms): 38 to 56 s each on 16 vCPUs (AMD EPYC).", "RPBE single point on a slab in our DFT code, with a search for lower electronic states, 2 runs (72 to 87 atoms): 29 to 99 s each on 16 vCPUs (AMD EPYC, Intel Xeon).", "searches for saddles and their ends with a learned potential, and not DFT (87 atoms): 16 s on one shared H100.", "rev-vdW-DF2 force constants of an adsorbate by finite differences in our DFT code, 3 runs (87 atoms): 453 to 598 s each on 16 vCPUs (AMD EPYC)."]}